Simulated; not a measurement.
{"formula": "K3PaNb2O9", "space_group": "P-3m1", "property": "orbital make-up of the electronic states", "method": {"name": "r²SCAN, with Löwdin's projections of the states", "program": "our DFT code", "known_error": "In our tests on 61 crystals, our DFT code and VASP agreed within 0.05 eV on a centre and 1 point on a share nine times in ten, but another choice of orbitals often changes a share by 10 to 60% of itself, and typically moves a centre by 0.1 eV, or by 0.3 for an early metal's d and 0.7 for a metal's p."}, "notes": ["Our DFT code projects the states on free atoms' orbitals, made orthogonal by Löwdin's method, and our own script averages over energy, so counts and shares are approximate.", "A shell's centre is the mean energy of the middle 80% of its filled states, over all its element's atoms, and its marks are the means around their 10% and 90% points. Its count includes its share of the bonds, so a formally empty shell has one too.", "What a shell has below the lowest energy that is counted, as in the 2s bands of N, O and F, is left out, so its count can be short.", "Energies are from the valence-band top, and states are counted down to −12 eV, or −17 for K 3p. A shell may have gaps between its marks, so its centre is a mean and needn't be a level. Weight in a distant band can pull a mark far out, and the centre too.", "In reality the 5f states of Pa are much changed by spin–orbit coupling and by correlation, which are left out, so their figures are only a rough guide.", "The shares of the highest filled and the lowest empty state are means over any states that are degenerate with them. Those within 0.3 eV can differ, since a flatter band nearby can outweigh that state.", "The rest of the states lies in shells that aren't named, such as most elements' outer s, or in no orbital, as between the atoms. Most metals' empty p shells aren't projected on, so their neighbours' counts and shares take in part of that weight.", "The d shell of Pa is wide enough to take in part of the neighbours' states, so its weight in the filled states can be too high.", "The remaining notes are on the crystal's structure and ground state.", "Few compounds of Pa have been made, so a missing competing phase is likelier than usual.", "Where empty 5f levels set the gap, that in r²SCAN can be far narrower than a hybrid functional's, and we haven't tested it against measurement."], "values": {"filled_shells": {"K 3p": {"electrons_per_atom": 6.0, "centre_eV": -11.44, "lower_mark_eV": -11.6, "upper_mark_eV": -11.3}, "Pa 6d": {"electrons_per_atom": 1.7, "centre_eV": -2.89, "lower_mark_eV": -5.5, "upper_mark_eV": -1.6}, "Pa 5f": {"electrons_per_atom": 1.5, "centre_eV": -1.74, "lower_mark_eV": -3.2, "upper_mark_eV": -0.8}, "Nb 4d": {"electrons_per_atom": 2.5, "centre_eV": -3.43, "lower_mark_eV": -4.7, "upper_mark_eV": -2.1}, "O 2p": {"electrons_per_atom": 4.8, "centre_eV": -1.96, "lower_mark_eV": -4.0, "upper_mark_eV": -0.4}}, "shares_within_0.3_eV_of_the_valence_band_top_percent": {"O 2p": 97, "Pa 5f": 1, "the rest": 2}, "shares_within_0.3_eV_of_the_conduction_band_bottom_percent": {"Nb 4d": 74, "Pa 6d": 8, "Pa 5f": 8, "O 2p": 7, "the rest": 2}, "shares_of_the_highest_filled_state_percent": {"O 2p": 99, "the rest": 1}, "shares_of_the_lowest_empty_state_percent": {"Nb 4d": 80, "Pa 6d": 14, "O 2p": 4, "the rest": 2}}, "structure": {"cell": {"a": 5.813, "c": 7.146}, "sites": [["K", "1a", 0, 0, 0], ["K", "2d", "1/3", "2/3", 0.3293], ["Pa", "1b", 0, 0, 0.5], ["Nb", "2d", "1/3", "2/3", 0.8439], ["O", "3e", 0.5, 0, 0], ["O", "6i", 0.1743, 0.8257, 0.6789]], "relaxed_in": "r²SCAN", "starting_structure": "a calculated one from the Alexandria database"}, "ground_state": {"method": "r²SCAN", "program": "our DFT code", "energy_above_hull_meV_per_atom": 18, "magnetic_order": "none"}, "notes_on_the_results": {"notes": ["The highest energy at which K 3p holds most of the states is −11.20 eV, and the next band begins 6.15 eV above that."]}, "run_times": {"this_property": ["Our DFT code, r²SCAN single point with density of states (15 atoms, 100 k-points, 968-point k-mesh for the density of states): 18 s on 16 vCPUs (Intel Xeon)."]}}